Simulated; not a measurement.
{"material": "Cu₃Au(111) on MoN(10−10) (δ-MoN structure)", "family": "metal films on conducting carbides and nitrides", "design": {"metal": "Cu3Au(111)", "substrate": "MoN(10-10)"}, "interface": "Cu₃Au(111) on MoN(10−10) (δ-MoN structure)", "metal_structure": "L1₂", "model": "A clean film on a clean face, at 0 K. It is strained to a common cell with at least six of its atoms to a layer, and never to a smaller one or a multiple of that, even where the two lattices match, so it usually meets the face at many different sites. The work of adhesion is the work to part them, or twice the metal's surface energy if that is less. The contact angle follows from it by the Young–Dupré equation.", "method": "r²SCAN+rVV10 with PAW at 450 eV, in the DFT code. The learned potential PET-MAD searched for the face's reconstruction and the film's placing, and DFT relaxed the lowest that it found, with the ceramic's lower half held and the film's outer layers rigid. There is no dipole correction. Each material's crystal and surface energy, and an insulator's band edges, were calculated once beforehand, and aren't among this design's timed runs.", "check_against_measurements": {"summary": "The work of adhesion was compared with published wetting, mostly read at second hand (Samsonov 1980, Xiao 1996, Nicholas 1998, Frage 2002, and others). Nearly all is of liquid drops, whose works were divided by 0.78, the median ratio of the liquids' measured tensions to the calculated surface energies. Only six pairs on these crystals were scored, too few for a verdict. Changes between Ag, Cu, Co and Ni on TiN were 0.89 J/m² off, against 1.68 for predicting none. The one change of substrate was 2.7 J/m² off, against a single doubtful angle for Co on ZrN, so the least change is supported only for a change of metal. On TiN and TiC, Ag, Cu, Co and Sn came out 0.5 to 1.2 J/m² too high. Pairs that reacted in the laboratory or were disputed were left out, though some are allowed here, such as Co on TiC. The angle was not scored, and the height is unchecked. Those six are all on the rock salt structure. Two that were found later, Cu on Mo₂C and Ag on Ti₂SnC, were missed by 0.1 and 0.2 J/m². The second was calculated to wet fully, so its value is just twice silver's surface energy. The other structures are unchecked, as are films of Sb, Bi and compounds.", "properties": {"work of adhesion": {"bar": "missed, with an error in a change of 1.30 J/m² where at most 0.45 was allowed, on 4 independent changes where 8 were needed", "least_change_taken_as_resolved": "1.5 J/m²"}}}, "warnings": ["To fit the cell, the film is strained by over 7% in one direction, far more than a thick film would hold. The work to part is that strained film's, while the metal's surface energy, which sets the contact angle and caps the work of adhesion, is the unstrained one.", "The film is perfectly ordered, and none of its elements is let gather at a face. Its contact angle is only formal."], "work_of_adhesion_J_per_m2": 2.19, "work_to_part_J_per_m2": 2.19, "work_to_part_before_sides_relax_J_per_m2": 2.47, "work_to_part_by_PET_MAD_J_per_m2": 1.38, "given_back_as_sides_relax_J_per_m2": {"film": 0.15, "ceramic": 0.14}, "contact_angle_degrees": 70, "metal_surface_energy_J_per_m2": 1.63, "ceramic_surface_energy_mean_of_both_faces_J_per_m2": 2.47, "first_layer_above_highest_ceramic_atom_angstrom": 1.82, "first_layer_to_nearest_ceramic_atom": {"Au–N": {"least_angstrom": 2.66, "mean_angstrom": 2.75, "film_atoms": 4, "film_atoms_near_the_least": 4, "near_means_within_angstrom": 0.35}, "Au–Mo": {"least_angstrom": 2.82, "mean_angstrom": 2.89, "film_atoms": 4, "film_atoms_near_the_least": 4, "near_means_within_angstrom": 0.35}, "Cu–N": {"least_angstrom": 1.95, "mean_angstrom": 2.34, "film_atoms": 12, "film_atoms_near_the_least": 8, "near_means_within_angstrom": 0.35}, "Cu–Mo": {"least_angstrom": 2.83, "mean_angstrom": 2.9, "film_atoms": 12, "film_atoms_near_the_least": 12, "near_means_within_angstrom": 0.35}}, "in_the_top_angstrom_of_a_cell_of_the_bare_face": "3 N and 4 Mo", "area_angstrom2": 96.7, "film_principal_strains": [0.0713, -0.0568], "angle_as_laid_between_film_shortest_in_plane_bond_and_face_shortest_repeat_degrees": 0.0, "k_mesh": [5, 2, 1], "crystals": ["MoN is indexed in P63mc, with a = 5.723 Å, c = 5.630 Å, as DFT relaxed it. It started from the Crystallography Open Database's entry 1532798, which PET-MAD relaxed first.", "Cu₃Au is indexed in Pm-3m, with a = 3.716 Å, as DFT relaxed it. It started from the Crystallography Open Database's entry 9013496, which PET-MAD relaxed first."], "structure_relaxed_by_PET_MAD": {"cell_angstrom": [[0.0, 5.63, 0.0], [-17.17, 0.0, 0.0], [0.0, 0.0, 28.141]], "elements": ["N", "N", "N", "N", "N", "N", "Mo", "Mo", "Mo", "Mo", "Mo", "Mo", "Mo", "Mo", "Mo", "Mo", "Mo", "Mo", "N", "N", "N", "N", "N", "N", "N", "N", "N", "N", "N", "N", "Mo", "Mo", "Mo", "Mo", "Mo", "Mo", "Mo", "Mo", "Mo", "Mo", "Mo", "Mo", "N", "N", "N", "N", "N", "N", "N", "N", "N", "N", "N", "N", "Mo", "Mo", "Mo", "Mo", "Mo", "Mo", "Mo", "Mo", "Mo", "Mo", "Mo", "Mo", "N", "N", "N", "N", "N", "N", "N", "N", "N", "N", "N", "N", "Mo", "Mo", "Mo", "Mo", "Mo", "Mo", "Mo", "Mo", "Mo", "Mo", "Mo", "Mo", "N", "N", "N", "N", "N", "N", "Cu", "Cu", "Cu", "Cu", "Cu", "Cu", "Cu", "Cu", "Cu", "Cu", "Cu", "Cu", "Au", "Au", "Au", "Au", "Cu", "Cu", "Cu", "Cu", "Cu", "Cu", "Cu", "Cu", "Cu", "Cu", "Cu", "Cu", "Au", "Au", "Au", "Au", "Cu", "Cu", "Cu", "Cu", "Cu", "Cu", "Cu", "Cu", "Cu", "Cu", "Cu", "Cu", "Au", "Au", "Au", "Au", "Cu", "Cu", "Cu", "Cu", "Cu", "Cu", "Cu", "Cu", "Cu", "Cu", "Cu", "Cu", "Au", "Au", "Au", "Au"], "positions_angstrom": [[-4.288, 4.186, 5.59], [-10.011, 4.186, 5.59], [-15.734, 4.186, 5.59], [-1.424, 4.196, 5.5], [-7.148, 4.196, 5.5], [-12.871, 4.196, 5.5], [-2.812, 2.825, 6.243], [-8.536, 2.825, 6.243], [-14.259, 2.825, 6.243], [-0.028, 5.572, 6.238], [-5.752, 5.572, 6.238], [-11.475, 5.572, 6.238], [-0.038, 2.823, 6.262], [-5.762, 2.823, 6.262], [-11.485, 2.823, 6.262], [-2.816, 5.578, 6.24], [-8.539, 5.578, 6.24], [-14.262, 5.578, 6.24], [-1.422, 1.383, 5.604], [-7.145, 1.383, 5.604], [-12.868, 1.383, 5.604], [-4.288, 1.391, 6.772], [-10.011, 1.391, 6.772], [-15.735, 1.391, 6.772], [-0.004, 4.248, 7.83], [-5.728, 4.248, 7.83], [-11.451, 4.248, 7.83], [-2.849, 4.162, 7.829], [-8.572, 4.162, 7.829], [-14.296, 4.162, 7.829], [-4.236, 0.009, 8.526], [-9.959, 0.009, 8.526], [-15.682, 0.009, 8.526], [-1.493, 0.021, 8.553], [-7.216, 0.021, 8.553], [-12.94, 0.021, 8.553], [-4.334, 2.782, 8.55], [-10.057, 2.782, 8.55], [-15.781, 2.782, 8.55], [-1.375, 2.792, 8.59], [-7.099, 2.792, 8.59], [-12.822, 2.792, 8.59], [0.0, 1.276, 9.42], [-5.723, 1.276, 9.42], [-11.447, 1.276, 9.42], [-2.862, 1.454, 9.421], [-8.585, 1.454, 9.421], [-14.309, 1.454, 9.421], [-1.428, 4.188, 10.279], [-7.147, 4.182, 10.282], [-12.876, 4.181, 10.281], [-4.294, 4.269, 10.257], [-10.015, 4.26, 10.26], [-15.746, 4.26, 10.259], [-17.09, 2.811, 11.103], [-5.647, 2.811, 11.099], [-11.364, 2.802, 11.094], [-2.792, 5.624, 11.177], [-8.51, 5.612, 11.179], [-14.247, 5.611, 11.176], [-2.935, 2.841, 11.166], [-8.652, 2.83, 11.181], [-14.388, 2.83, 11.18], [-5.79, 5.572, 11.153], [-11.516, 5.574, 11.142], [-0.07, 5.572, 11.155], [-4.303, 1.358, 11.899], [-10.02, 1.351, 11.893], [-15.761, 1.358, 11.918], [-1.414, 1.456, 11.9], [-7.129, 1.453, 11.914], [-12.87, 1.449, 11.884], [-2.862, 4.237, 12.783], [-8.574, 4.226, 12.798], [-14.32, 4.225, 12.796], [-0.028, 4.246, 14.171], [-5.694, 4.241, 14.163], [-11.456, 4.202, 14.062], [-1.423, 0.05, 13.522], [-7.115, 0.013, 13.513], [-12.86, 0.011, 13.503], [-4.303, 0.041, 13.529], [-10.056, -0.001, 13.514], [-15.781, 0.005, 13.532], [-1.385, 2.842, 13.485], [-7.12, 2.813, 13.521], [-12.848, 2.807, 13.495], [-4.334, 2.828, 13.473], [-10.032, 2.802, 13.508], [-15.775, 2.808, 13.512], [-2.86, 1.531, 14.158], [-8.594, 1.386, 14.142], [-14.301, 1.404, 14.141], [-0.026, 1.409, 14.272], [-5.696, 1.408, 14.265], [-11.449, 1.436, 14.202], [-5.122, 6.884, 16.154], [-17.848, 4.088, 16.078], [-13.665, 6.869, 16.046], [-9.281, 4.148, 15.985], [-7.143, 5.487, 16.409], [-20.015, 2.656, 16.059], [-15.635, 5.489, 16.43], [-11.392, 2.694, 16.161], [-5.035, 4.168, 16.058], [-17.756, 6.995, 16.167], [-13.554, 4.216, 15.969], [-9.189, 6.933, 16.061], [-7.189, 2.826, 16.392], [-20.011, 5.449, 16.175], [-15.627, 2.848, 16.384], [-11.401, 5.556, 16.352], [-6.674, 4.143, 18.483], [-19.556, 6.972, 18.291], [-15.278, 4.135, 18.51], [-10.985, 7.0, 18.391], [-8.875, 2.736, 18.331], [-4.529, 5.538, 18.274], [-17.425, 2.731, 18.328], [-13.168, 5.56, 18.276], [-6.683, 6.951, 18.419], [-19.546, 4.077, 18.29], [-15.291, 6.966, 18.434], [-11.001, 4.11, 18.393], [-8.876, 5.547, 18.325], [-4.532, 2.73, 18.252], [-17.448, 5.536, 18.329], [-13.139, 2.731, 18.234], [-8.241, 6.965, 20.496], [-21.118, 4.15, 20.496], [-16.826, 6.965, 20.496], [-12.533, 4.15, 20.496], [-6.094, 2.743, 20.496], [-18.972, 5.558, 20.496], [-14.68, 2.743, 20.496], [-10.387, 5.558, 20.496], [-8.241, 4.151, 20.496], [-21.118, 6.966, 20.496], [-16.826, 4.151, 20.496], [-12.533, 6.966, 20.496], [-6.094, 5.558, 20.496], [-18.972, 2.743, 20.496], [-14.68, 5.558, 20.496], [-10.387, 2.743, 20.496], [-5.379, 6.965, 22.641], [-18.257, 4.15, 22.641], [-13.964, 6.965, 22.641], [-9.672, 4.15, 22.641], [-7.525, 5.558, 22.641], [-20.403, 2.743, 22.641], [-16.11, 5.558, 22.641], [-11.818, 2.743, 22.641], [-5.379, 4.15, 22.641], [-18.257, 6.965, 22.641], [-13.964, 4.15, 22.641], [-9.672, 6.965, 22.641], [-7.525, 2.743, 22.641], [-20.403, 5.558, 22.641], [-16.11, 2.743, 22.641], [-11.818, 5.558, 22.641]]}, "structure_relaxed_by_DFT": {"cell_angstrom": [[0.0, 5.63, 0.0], [-17.17, 0.0, 0.0], [0.0, 0.0, 28.141]], "elements": ["N", "N", "N", "N", "N", "N", "Mo", "Mo", "Mo", "Mo", "Mo", "Mo", "Mo", "Mo", "Mo", "Mo", "Mo", "Mo", "N", "N", "N", "N", "N", "N", "N", "N", "N", "N", "N", "N", "Mo", "Mo", "Mo", "Mo", "Mo", "Mo", "Mo", "Mo", "Mo", "Mo", "Mo", "Mo", "N", "N", "N", "N", "N", "N", "N", "N", "N", "N", "N", "N", "Mo", "Mo", "Mo", "Mo", "Mo", "Mo", "Mo", "Mo", "Mo", "Mo", "Mo", "Mo", "N", "N", "N", "N", "N", "N", "N", "N", "N", "N", "N", "N", "Mo", "Mo", "Mo", "Mo", "Mo", "Mo", "Mo", "Mo", "Mo", "Mo", "Mo", "Mo", "N", "N", "N", "N", "N", "N", "Cu", "Cu", "Cu", "Cu", "Cu", "Cu", "Cu", "Cu", "Cu", "Cu", "Cu", "Cu", "Au", "Au", "Au", "Au", "Cu", "Cu", "Cu", "Cu", "Cu", "Cu", "Cu", "Cu", "Cu", "Cu", "Cu", "Cu", "Au", "Au", "Au", "Au", "Cu", "Cu", "Cu", "Cu", "Cu", "Cu", "Cu", "Cu", "Cu", "Cu", "Cu", "Cu", "Au", "Au", "Au", "Au", "Cu", "Cu", "Cu", "Cu", "Cu", "Cu", "Cu", "Cu", "Cu", "Cu", "Cu", "Cu", "Au", "Au", "Au", "Au"], "positions_angstrom": [[-4.288, 4.186, 5.59], [-10.011, 4.186, 5.59], [-15.734, 4.186, 5.59], [-1.424, 4.196, 5.5], [-7.148, 4.196, 5.5], [-12.871, 4.196, 5.5], [-2.812, 2.825, 6.243], [-8.536, 2.825, 6.243], [-14.259, 2.825, 6.243], [-0.028, 5.572, 6.238], [-5.752, 5.572, 6.238], [-11.475, 5.572, 6.238], [-0.038, 2.823, 6.262], [-5.762, 2.823, 6.262], [-11.485, 2.823, 6.262], [-2.816, 5.578, 6.24], [-8.539, 5.578, 6.24], [-14.262, 5.578, 6.24], [-1.422, 1.383, 5.604], [-7.145, 1.383, 5.604], [-12.868, 1.383, 5.604], [-4.288, 1.391, 6.772], [-10.011, 1.391, 6.772], [-15.735, 1.391, 6.772], [-0.004, 4.248, 7.83], [-5.728, 4.248, 7.83], [-11.451, 4.248, 7.83], [-2.849, 4.162, 7.829], [-8.572, 4.162, 7.829], [-14.296, 4.162, 7.829], [-4.236, 0.009, 8.526], [-9.959, 0.009, 8.526], [-15.682, 0.009, 8.526], [-1.493, 0.021, 8.553], [-7.216, 0.021, 8.553], [-12.94, 0.021, 8.553], [-4.334, 2.782, 8.55], [-10.057, 2.782, 8.55], [-15.781, 2.782, 8.55], [-1.375, 2.792, 8.59], [-7.099, 2.792, 8.59], [-12.822, 2.792, 8.59], [0.0, 1.276, 9.42], [-5.723, 1.276, 9.42], [-11.447, 1.276, 9.42], [-2.862, 1.454, 9.421], [-8.585, 1.454, 9.421], [-14.309, 1.454, 9.421], [-1.424, 4.226, 10.263], [-7.144, 4.21, 10.264], [-12.886, 4.222, 10.281], [-4.288, 4.216, 10.225], [-10.002, 4.21, 10.247], [-15.739, 4.205, 10.227], [-17.158, 2.789, 11.051], [-5.72, 2.79, 11.058], [-11.438, 2.814, 11.127], [-2.866, 5.603, 11.146], [-8.562, 5.595, 11.145], [-14.335, 5.594, 11.145], [-2.86, 2.822, 11.114], [-8.578, 2.81, 11.148], [-14.32, 2.812, 11.14], [-5.71, 5.569, 11.116], [-11.435, 5.592, 11.159], [0.01, 5.57, 11.119], [-4.3, 1.388, 11.857], [-10.001, 1.383, 11.845], [-15.764, 1.399, 11.883], [-1.417, 1.383, 11.854], [-7.123, 1.396, 11.877], [-12.886, 1.376, 11.832], [-2.86, 4.215, 12.765], [-8.576, 4.242, 12.823], [-14.315, 4.244, 12.816], [-0.046, 4.209, 14.053], [-5.669, 4.207, 14.051], [-11.439, 4.152, 12.82], [-1.44, 0.031, 13.463], [-7.08, -0.016, 13.429], [-12.818, 0.014, 13.438], [-4.272, 0.027, 13.465], [-10.066, 0.016, 13.437], [-15.804, -0.015, 13.436], [-1.4, 2.817, 13.38], [-7.127, 2.781, 13.459], [-12.963, 2.764, 13.414], [-4.316, 2.82, 13.389], [-9.925, 2.759, 13.435], [-15.762, 2.792, 13.459], [-2.859, 1.547, 14.122], [-8.548, 1.318, 14.148], [-14.334, 1.337, 14.145], [-0.026, 1.379, 14.232], [-5.691, 1.378, 14.233], [-11.449, 1.54, 14.18], [-5.115, 6.695, 16.074], [-17.831, 3.948, 15.961], [-13.672, 6.654, 15.987], [-9.31, 3.924, 15.94], [-7.163, 5.293, 16.235], [-20.016, 2.46, 15.94], [-15.653, 5.286, 16.259], [-11.428, 2.465, 15.938], [-5.028, 4.033, 15.952], [-17.762, 6.82, 16.087], [-13.546, 4.02, 15.886], [-9.189, 6.753, 16.005], [-7.167, 2.648, 16.275], [-19.995, 5.28, 16.058], [-15.631, 2.652, 16.27], [-11.401, 5.269, 16.037], [-6.601, 3.969, 18.322], [-19.486, 6.789, 18.164], [-15.176, 3.961, 18.338], [-10.907, 6.781, 18.151], [-8.784, 2.52, 18.243], [-4.444, 5.354, 18.171], [-17.341, 2.536, 18.224], [-13.04, 5.363, 18.151], [-6.611, 6.738, 18.262], [-19.467, 3.874, 18.152], [-15.201, 6.739, 18.274], [-10.918, 3.897, 18.184], [-8.808, 5.343, 18.209], [-4.469, 2.552, 18.121], [-17.38, 5.342, 18.204], [-13.055, 2.523, 18.112], [-8.158, 6.759, 20.335], [-21.036, 3.944, 20.335], [-16.744, 6.759, 20.335], [-12.451, 3.944, 20.335], [-6.012, 2.536, 20.335], [-18.89, 5.351, 20.335], [-14.597, 2.536, 20.335], [-10.305, 5.351, 20.335], [-8.158, 3.944, 20.335], [-21.036, 6.759, 20.335], [-16.744, 3.944, 20.335], [-12.451, 6.759, 20.335], [-6.012, 5.351, 20.335], [-18.89, 2.536, 20.335], [-14.597, 5.351, 20.335], [-10.305, 2.536, 20.335], [-5.297, 6.759, 22.48], [-18.174, 3.944, 22.48], [-13.882, 6.759, 22.48], [-9.589, 3.944, 22.48], [-7.443, 5.351, 22.48], [-20.321, 2.536, 22.48], [-16.028, 5.351, 22.48], [-11.736, 2.536, 22.48], [-5.297, 3.944, 22.48], [-18.174, 6.759, 22.48], [-13.882, 3.944, 22.48], [-9.589, 6.759, 22.48], [-7.443, 2.536, 22.48], [-20.321, 5.351, 22.48], [-16.028, 2.536, 22.48], [-11.736, 5.351, 22.48]]}, "run_times": ["search of a film's placings with PET-MAD (160 atoms): 219 s on 16 vCPUs (AMD EPYC).", "r²SCAN+rVV10 relaxation of a slab, 5 runs (64 to 160 atoms): 68 to 4,623 s each on 16 vCPUs (AMD EPYC, Intel Xeon)."]}